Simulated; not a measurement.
{"step": "Ge–H → bare Ge + H in a nearby bond, in a cell of charge +1", "site": "a dangling bond on Ge, backed by three Ge", "place": "0.6 Å into the Ge from interface 1, the upper (001) face of Ge under HfO₂", "stack": "HfO₂ on Ge(001)", "series": ["H that leaves one passivated site, to end in a nearby bond (at H94, a dangling bond on Ge, backed by three Ge) in a stack of HfO₂ on Ge(001), by the charge", "the step X–H → bare X + H in a nearby bond, in a cell of charge +1 (X is the site's own atom), at the dangling bonds in a stack of HfO₂ on Ge(001)"], "model": "The clean cell has 215 atoms and is 11.4 × 11.4 Å in the plane. It repeats 15 Å of Ge and 13 Å of amorphous HfO₂, with no vacuum. The cell is a periodic stack of 15 Å of Ge(001), at its own r²SCAN lattice in the plane, and 13 Å of amorphous HfO₂, of about 10.0 g/cm³. The channel's two faces have 24 Ge–O and 4 Ge–H bonds, and 2 Ge–Ge between their own atoms. The film has just enough oxygen to close every shell. The learned potentials NEP89 and PET-MAD melted the film and cooled it over about 160 ps, with restraints that kept the faces' chosen bonds, the layers and a small dipole, and kept it from crystallising. It was chosen from several such quenches for a clean gap and a weak field in the channel, in r²SCAN. r²SCAN made and undid 12 defects in it, to let it settle, and relaxed its atoms and its period. A real interface has many local structures, and this is only one model.", "method": "Plane-wave PAW DFT in our DFT code, with waves that fade out about a cutoff of 510 eV and end at 561, the one k-point (¼, ¼, ¼) and 0.01 eV of Gaussian smearing. A model of springs sketched routes for this step, with its possible partners and the sides from which they meet. A learned potential followed those, and proposed 2 routes. The meta-GGA r²SCAN took a single point at each one's top, and relaxed the ends of each, with all atoms free in a fixed lattice. It ran a climbing-image nudged elastic band of five inner images on 2 of them, and the one with about the lowest top is given, with a preference for the named bonds and for low ends. The screened hybrid HSE06 then relaxed that route's ends and band again. The values in the double range-separated hybrid HISS are single points on HSE06's structures. A charge's periodic images are removed by this study's own solution of Komsa and Pasquarello's model for layered dielectrics. A band edge is the bulk's in the same functional, lined up by the potential in its layer. Every functional's start, top and end were solved with a search for lower electronic states. This is one step at one site of one model, and another mechanism can be lower. The energies have no vibrations, tunnelling or temperature.", "known_errors": "Against 10 measured activation energies of H₂'s reaction with dangling bonds and of the H's loss, with zero-point terms, HSE06 was 0.35 eV off on average (16% of their size). That missed our marks, but beat predicting no change between like cases. The others' mean misses were: HISS 0.36 eV (17%), r²SCAN 0.39 eV (18%). At the Si and Ge of a channel, its barriers counted from H₂ in the gas were on average 0.33 eV too low (21%), and its energies to free an H atom 0.48 eV too high (18%). Some of the measured barriers count from H₂ dissolved in the oxide, which could move that first error by 0.1 eV (6%) either way. Those are all in Si, SiGe, SiC or SiO₂, and no other material's, passivant's or step's energy was checked. This stack's HSE06 barrier for holes from Ge into amorphous HfO₂, as a mean over its interfaces, is 0.86 eV (32%) under the median of 6 laboratories' measurements, which span 0.6 eV. This stack's HSE06 barrier for electrons from Ge into amorphous HfO₂, as a mean over its interfaces, is 1.05 eV (53%) over the median of 3 laboratories' measurements. In 162 cases drawn at random, a wider search from another seed found a top over 0.1 eV lower in r²SCAN for 11, by up to 1.05 eV (65% of its barrier). In 124 cases, VASP's r²SCAN barrier on the same structures differed by 0.01 eV on average (0.9%).", "notes": ["In HSE06 and r²SCAN the program warned that an end may lie above its minimum, which would make the barrier from it too low.", "In HSE06 an atom over 5 Å away moves by over 0.4 Å between the ends, so the energies may include a change in the stack itself.", "In HSE06 the path from the end has to climb at least 2.12 eV out of a well past the top, which is more than its barrier. So no rate is given that way.", "In HSE06 the path passes a well of at least 2.12 eV, so it is more than one step, and only one of its tops was climbed.", "In HSE06 the path dips at least 0.97 eV under its start on that side of the top, so the barrier from that dip is higher.", "In r²SCAN the path from the end has to climb at least 1.83 eV out of a well past the top, which is more than its barrier. So no rate is given that way.", "In r²SCAN the path passes a well of at least 1.83 eV, so it is more than one step, and only one of its tops was climbed.", "In r²SCAN the path dips at least 0.76 eV under its start on that side of the top, so the barrier from that dip is higher.", "The two paths differ in whether O93–Hf137, Hf119–O125, Hf119–O190, Hf128–O196, O150–Hf202, O151–Hf177, Hf153–O198, O125–Hf202 and Hf131–O198 change, so some of the functionals' spread may come from that.", "In HSE06, HISS and r²SCAN the start has a hole in the stack's own bands, or on atoms further from the site. Its energy then may depend on this thin cell, so no barrier or reaction energy uses it."], "conventions": "The reaction energy is the end's less the start's. Each is this route's own local minimum, with the reactants or the products side by side, and their lowest form can lie well under it. Atoms keep their numbers in the clean stack, but for added ones and the site's own H, which follow those, and z runs across the layers. Each near atom is given in one periodic image, so a bond may cross the cell's edge. An IAO charge is an atom's charge in our DFT code's intrinsic atomic orbitals. This thin cell's gap is wider than the bulk's, so it can hold a carrier on atoms that it would leave in a thick layer.", "bonds_in_HSE06": {"broken": ["Ge80–Ge88", "Ge83–H216", "O93–Hf137", "Hf119–O125", "Hf119–O190", "Hf128–O196", "O150–Hf202", "O151–Hf177", "Hf153–O198"], "formed": ["Ge80–H216", "Ge88–H216", "O125–Hf202", "Hf131–O198"]}, "reverse_barrier_eV": {"HSE06": 0.57, "HISS": 0.72, "r²SCAN": 0.47}, "eV over the neutral passivated site alone and a hole at the valence edge of Ge": {"end": {"HSE06": 1.41, "HISS": 1.34, "r²SCAN": 1.68}}, "paths": {"HSE06": {"distance_along_it_angstrom": [0.0, 1.92, 4.1, 6.21, 8.36, 10.08, 11.61], "uncorrected_energy_eV": [0.0, 1.15, 0.96, -0.17, -0.97, 1.53, 0.96], "lengths_angstrom": {"Ge80–Ge88": [2.49, 2.49, 2.49, 2.49, 2.5, 2.75, 3.2], "Ge80–H216": [3.4, 1.75, 1.67, 3.4, 2.99, 1.88, 1.73], "Ge83–H216": [1.52, 1.68, 1.72, 1.52, 2.27, 2.7, 3.19], "Ge88–H216": [4.54, 3.17, 3.19, 4.55, 3.16, 1.84, 1.67], "O93–Hf137": [2.59, 2.58, 3.29, 3.3, 3.24, 3.29, 3.3], "Hf119–O125": [2.4, 2.42, 3.02, 3.01, 3.04, 3.0, 3.01], "Hf119–O190": [2.71, 2.77, 3.43, 3.42, 3.43, 3.41, 3.45], "O125–Hf202": [2.84, 2.83, 2.31, 2.33, 2.33, 2.38, 2.32], "Hf128–O196": [2.43, 2.44, 3.02, 3.02, 3.03, 2.95, 2.92], "Hf131–O198": [2.85, 2.82, 2.23, 2.23, 2.25, 2.24, 2.23], "O150–Hf202": [2.41, 2.42, 3.04, 2.99, 2.89, 2.85, 3.04], "O151–Hf177": [2.3, 2.32, 3.04, 3.01, 3.0, 2.96, 3.06], "Hf153–O198": [2.36, 2.38, 3.05, 3.02, 2.99, 2.97, 3.04]}}, "r²SCAN": {"distance_along_it_angstrom": [0.0, 1.85, 2.2, 4.06, 6.6, 8.48, 9.93], "uncorrected_energy_eV": [0.0, 1.07, 1.03, 0.03, -0.76, 1.67, 1.2], "lengths_angstrom": {"Ge80–Ge88": [2.49, 2.49, 2.48, 2.5, 2.51, 2.81, 3.2], "Ge80–H216": [3.4, 1.82, 1.69, 3.27, 2.91, 1.88, 1.74], "Ge83–H216": [1.52, 1.65, 1.7, 1.51, 2.38, 2.72, 3.17], "Ge88–H216": [4.55, 3.21, 3.2, 4.35, 3.0, 1.78, 1.66]}}}, "hydrogen's_vibrations_in_r²SCAN": {"moving_atoms_with_all_others_held": ["H216"], "harmonic_modes_per_cm": {"start": [547, 613, 2092], "top": ["638i", 770, 1106], "end": [589, 814, 1513]}, "zero_point_energy_to_add_eV": {"barrier": {"H": -0.085, "D": -0.06}, "reverse_barrier": {"H": -0.065, "D": -0.046}, "reaction_energy": {"H": -0.021, "D": -0.015}}}, "electrons_in_HSE06": {"gap of Ge, eV": 0.67, "start": {"iao_charges": {"H216": 0.02, "Ge83": 0.09, "Ge80": -0.01, "Ge88": 0.89}, "hirshfeld_spins": {"Ge75": 0.03, "Ge87": 0.03, "Ge86": 0.03, "Ge76": 0.03}}, "top": {"iao_charges": {"H216": 0.11, "Ge83": 0.11, "Ge80": 0.06, "Ge88": 0.9}, "hirshfeld_spins": {"Ge83": 0.46, "Ge73": 0.07}, "localised orbitals over the valence edge of Ge": [{"eV": 0.26, "spin": "down", "filling": 0.0, "largest_shares": {"Ge83": 0.3, "Ge73": 0.07, "Ge86": 0.07}}]}, "end": {"iao_charges": {"H216": -0.1, "Ge83": 0.12, "Ge80": 0.17, "Ge88": 1.04}, "hirshfeld_spins": {"Ge83": 0.45, "Ge86": 0.07}, "localised orbitals over the valence edge of Ge": [{"eV": -1.02, "spin": "up", "filling": 1.0, "largest_shares": {"Ge83": 0.21, "Ge86": 0.05, "Ge73": 0.04, "Ge65": 0.04}}, {"eV": 0.13, "spin": "down", "filling": 0.0, "largest_shares": {"Ge83": 0.3, "Ge86": 0.07, "Ge80": 0.07, "Ge73": 0.05}}]}}, "ends_in_HSE06": {"start": [{"atom": "H216", "bonds_angstrom": {"Ge83": 1.519}}, {"atom": "Ge83", "bonds_angstrom": {"H216": 1.519, "Ge80": 2.431, "Ge73": 2.437, "Ge86": 2.481}, "bond_angles_degrees": [104.8, 107.7, 108.3, 108.4, 110.2, 116.8]}, {"atom": "Ge80", "bonds_angstrom": {"Ge83": 2.431, "Ge67": 2.477, "Ge72": 2.487, "Ge88": 2.493}, "bond_angles_degrees": [95.9, 103.1, 106.2, 110.3, 116.6, 121.1]}, {"atom": "Ge88", "bonds_angstrom": {"O99": 1.763, "O91": 1.822, "Ge79": 2.428, "Ge80": 2.493}, "bond_angles_degrees": [90.3, 95.2, 102.2, 111.9, 112.0, 132.8]}], "end": [{"atom": "H216", "bonds_angstrom": {"Ge88": 1.67, "Ge80": 1.735}, "bond_angles_degrees": [140.4]}, {"atom": "Ge83", "bonds_angstrom": {"Ge80": 2.443, "Ge73": 2.463, "Ge86": 2.515}, "bond_angles_degrees": [97.5, 104.2, 105.9]}, {"atom": "Ge80", "bonds_angstrom": {"H216": 1.735, "Ge83": 2.443, "Ge67": 2.464, "Ge72": 2.473}, "bond_angles_degrees": [96.1, 98.0, 103.2, 113.2, 114.5, 130.0]}, {"atom": "Ge88", "bonds_angstrom": {"H216": 1.67, "O99": 1.724, "O91": 1.781, "Ge79": 2.388}, "bond_angles_degrees": [92.7, 102.4, 106.0, 107.5, 117.7, 124.9]}]}, "near_atoms_in_HSE06_angstrom": {"start": {"H216": [2.11, -1.61, 0.94], "O120": [-0.67, -1.01, 1.64], "Ge88": [-0.95, 1.42, -0.48], "Ge80": [0.75, 0.06, -1.68], "O91": [-2.35, 0.26, -0.35], "O99": [-1.15, 1.87, 1.21], "Ge83": [1.66, -1.85, -0.49], "Hf152": [-2.56, 0.16, 1.82], "Hf205": [0.69, -0.26, 3.14], "O136": [2.24, 0.94], "Ge87": [-3.23, -1.31, -0.73], "Ge72": [-0.61, -1.27, -3.29], "Ge86": [-0.05, -3.64, -0.45], "O174": [2.46, -1.33, 2.88], "Ge67": [2.21, 1.52, -3.06], "O97": [-0.52, -3.92, 1.21], "Ge79": [-2.09, 2.97], "Hf177": [2.46, 2.73, 3.03], "Hf203": [4.03, -0.06, 2.4], "Ge73": [3.53, -2.81, -1.73], "Ge71": [-3.51, 1.44, -3.27], "O150": [1.08, -0.82, 5.14], "O146": [1.3, -3.48, 3.94], "O196": [-3.05, 3.35, 3.16], "Ge62": [0.83, -2.78, -4.61], "Ge85": [-3.64, 4.24, -0.6], "O181": [5.22, -1.31, 1.33], "H96": [-2.82, 4.89, 0.53], "Ge59": [3.58, 0.08, -4.55], "Ge65": [2.25, -4.27, -3.21], "Hf197": [3.11, -2.7, 4.26], "O151": [0.7, 3.93, 3.9], "Hf202": [-0.09, -2.9, 5.44], "O93": [-5.58, -4.07, 1.06], "O190": [2.87, 3.28, 5.01], "Hf119": [0.36, 3.49, 6.0], "Hf131": [1.83, -0.2, 6.9], "O198": [1.3, -3.0, 6.89], "Hf128": [-3.43, 3.29, 5.56], "O125": [0.91, -5.56, 5.61], "Hf137": [4.62, -5.67, 2.75], "Hf153": [0.51, -5.06, 7.73]}, "top, those over 0.1 Å from the start": {"H216": [0.0, 0.0, 0.0], "O120": [-0.53, -0.83, 1.51], "Ge80": [0.87, -0.13, -1.66], "O91": [-2.44, 0.32, -0.32], "O99": [-1.24, 1.98, 1.2], "Ge83": [1.81, -0.34], "Hf205": [0.86, -0.15, 3.03], "O136": [2.41, 0.87, 1.85], "O174": [2.58, -1.37, 2.77], "Ge79": [-2.05, 2.95, -2.08], "Hf177": [2.71, 2.64, 2.88], "Hf203": [4.19, -0.12, 2.3], "Ge73": [3.62, -2.85, -1.72], "O150": [1.21, -0.35, 4.99], "O146": [1.34, -3.4, 3.88], "O196": [-2.97, 3.45, 2.82], "Ge85": [-3.54, 4.21, -0.63], "O181": [5.35, -1.27, 1.15], "H96": [-2.73, 4.91, 0.47], "Hf197": [3.24, -2.8, 4.08], "O151": [0.59, 4.09, 4.37], "O93": [-5.21, -3.81, 0.67], "O190": [3.12, 3.33, 4.8], "Hf119": [0.02, 3.42, 6.21], "Hf131": [1.73, -0.22, 6.89], "O198": [1.37, -2.44, 6.81], "Hf128": [-3.5, 3.31, 5.72], "O125": [0.85, -5.09, 5.75], "Hf137": [4.65, -5.73, 2.9], "Hf153": [0.37, -5.06, 7.79]}, "end, those over 0.1 Å from the start": {"H216": [0.28, 0.96, -0.79], "Ge88": [-1.19, 1.67, -0.45], "Ge80": [1.0, -0.13, -1.93], "O99": [-1.24, 1.25], "Ge83": [1.73, -1.85, -0.34], "Hf152": [-2.47, 0.19, 1.89], "Hf205": [0.83, -0.17, 3.06], "O136": [2.39, 0.8, 1.84], "O174": [2.56, -1.42, 2.8], "Ge67": [2.32, 1.58, -3.12], "Ge79": [-2.16, 3.07, -2.11], "Hf177": [2.74, 2.59, 2.85], "Hf203": [4.17, -0.18, 2.3], "O150": [1.24, -0.26, 5.0], "O196": [-2.97, 3.45, 2.86], "O181": [5.3, -1.33, 1.12], "H96": [-2.79, 4.96, 0.45], "Hf197": [3.21, -2.87, 4.08], "O151": [0.58, 4.08, 4.43], "Hf202": [-0.04, -2.97, 5.49], "O93": [-5.22, -3.85, 0.65], "O190": [3.12, 3.3, 4.78], "Hf119": [0.0, 3.4, 6.26], "Hf131": [1.7, -0.22, 6.91], "O198": [1.37, -2.42, 6.8], "Hf128": [-3.52, 3.28, 5.72], "O125": [0.82, -5.1, 5.78], "Hf137": [4.66, -5.76, 2.9], "Hf153": [0.37, -5.1, 7.83]}}, "other_routes_in_r²SCAN": ["Its top lies 0.54 eV under the given one's, and in it Ge83–O120 also breaks."], "run_times": ["r²SCAN relaxation in our DFT code (215 atoms): 202 s on 16 vCPUs (AMD EPYC).", "r²SCAN single point with a search for lower states in our DFT code (215 atoms): 225 s on 32 vCPUs (AMD EPYC).", "sketches of the reaction's routes from a model of springs: 3 s on 2 vCPUs (Intel Xeon).", "searches for saddles and their ends with a learned potential, and not DFT (215 atoms): 29 s on one shared H100.", "r²SCAN single point in our DFT code, 2 runs (215 atoms): 256 to 286 s each on 16 vCPUs (AMD EPYC 9755, Intel Xeon 6975P-C).", "r²SCAN relaxation of a reaction's end in our DFT code, 5 runs (215 atoms): 363 to 1,256 s each on 16 vCPUs (AMD EPYC, Intel Xeon).", "r²SCAN elastic band in our DFT code, 2 runs (215 atoms): 2,864 to 3,692 s each on 32 vCPUs (AMD EPYC, Intel Xeon).", "r²SCAN relaxation of a reaction's end in our DFT code (215 atoms): 18 s on one H100.", "r²SCAN single point with a search for lower states in our DFT code, 3 runs (215 atoms): 18 to 25 s each on one H100.", "HSE06 relaxation in our DFT code (215 atoms): 27 s on one H200.", "HSE06 single point with a search for lower states in our DFT code (215 atoms): 64 s on one H200.", "HSE06 relaxation of a reaction's end in our DFT code, 2 runs (215 atoms): 39 to 51 s each on one H100.", "HSE06 elastic band in our DFT code (215 atoms): 439 s on one H100.", "HSE06 single point with a search for lower states in our DFT code, 3 runs (215 atoms): 61 to 79 s each on one H100.", "HISS single point with a search for lower states in our DFT code, 3 runs (215 atoms): 72 to 93 s each on one H100.", "HISS single point with a search for lower states in our DFT code (215 atoms): 97 s on one H200.", "r²SCAN displacements of hydrogen in our DFT code, 3 runs (215 atoms): 1,009 to 1,226 s each on 16 vCPUs (AMD EPYC 9755)."]}